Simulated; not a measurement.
{"formula": "CdS", "space_group": "F-43m", "property": "core-level binding energy in X-ray photoemission", "of": {"line": "S 2p3/2"}, "method": {"name": "HSE06 without the valence electrons' spin–orbit coupling, with a core electron taken out of one atom in a supercell of 32 atoms, and the valence electrons relaxed (ΔSCF)", "program": "dft", "known_error": "In our tests without moments, this calculation in HSE06 missed 25 measured lines of B to Ti by 0.45 eV on average, mostly on the low side."}, "notes": ["The hole leaves the supercell charged. The DFT code adds 0.41 eV for its periodic images, with the electrons' permittivity of 5.5 that it gives in r²SCAN.", "Counted from the valence band's top, an energy tells as much of that top as of the atom's charge, and a spectrum that is counted from the Fermi level would lie higher.", "The energies are the calculation's own, with no measured line to set their scale. In the supercell, the DFT code's search for a lower state of the electrons was off. Satellites, vibrations and surfaces are left out.", "The remaining notes are on the crystal's structure and ground state.", "The gap in r²SCAN is typically 20 to 30% too narrow, by our tests."], "structure": {"cell": {"a": 5.878}, "sites": [["Cd", "4a", 0, 0, 0], ["S", "4c", 0.25, 0.25, 0.25]], "relaxed_in": "r²SCAN", "starting_structure": "a measured one from the Crystallography Open Database"}, "values": {"binding_energy_from_the_valence_band_top_eV": 159.93, "counted_from": "the valence band's top"}, "ground_state": {"method": "r²SCAN", "program": "dft", "energy_above_hull_meV_per_atom": 0, "magnetic_order": "none"}, "notes_on_the_results": {"notes": ["The same calculation in plain r²SCAN gives 162.36 eV. Part of that difference is the core's own, and alike in all of the element's crystals."]}, "run_times": {"this_property": ["HSE06 single point (2 atoms, 128 k-points): 5 s on 16 vCPUs (AMD EPYC).", "r²SCAN DFPT permittivity and Born charges with their ground state (2 atoms, 7×7×7 k-mesh, 9×9×9 k-mesh for the density and further k-points of its own for the field's response): 9 s on 4 vCPUs (AMD EPYC).", "pydefect, image-charge correction: 1 s on 4 vCPUs (AMD EPYC).", "HSE06 ΔSCF core-level binding energy from a ground state and a spin-polarised core-hole run (32 atoms, 2×2×2 k-mesh): 6.5 min on 16 vCPUs (AMD EPYC).", "r²SCAN single point (2 atoms, 128 k-points): 3 s on 4 vCPUs (AMD EPYC).", "r²SCAN ΔSCF core-level binding energy from a ground state and a spin-polarised core-hole run (32 atoms, 2×2×2 k-mesh): 29 s on 16 vCPUs (AMD EPYC).", "Together these used 1.9 vCPU-hours."]}}